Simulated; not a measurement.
{"formula": "Ba3Ti4O9", "space_group": "C2", "property": "refractive index and optical absorption", "method": {"name": "r²SCAN+U by independent particles, moved to HSE06's gap, without excitons, local fields, phonons or spin–orbit coupling", "program": "dft", "known_error": "We have no test on magnets, and in our tests on 54 other crystals with direct gaps over 1.2 eV, it missed the refractive index measured below the gap by 3% on average."}, "notes": ["In a magnet one shift for all transitions is crude, and those within an ion's own shell, which colour many such crystals, are missing.", "HSE06 can hold up moments and open a false gap in a compound that is really a metal, as many with one d electron or a mixed valence are.", "The onsets share the error of HSE06's gap. In our tests on seven magnetic oxides of Ti or V, HSE06's gap was 0.9 to 2.2 eV wider than the measured one.", "The remaining notes are on the crystal's structure and ground state.", "r²SCAN+U can choose the wrong magnetic order, or give one to a crystal that really has none.", "A U can give moments to a compound with one d electron that really has none, as it does the metal SrVO₃, and VO₂, whose ions really pair.", "With a U, an order of the d orbitals can distort a crystal far more than it really does."], "caution": "The crystal's structure or ground state is in some doubt; see the notes after the results.", "structure": {"cell": {"a": 9.868, "b": 5.655, "c": 8.401, "beta": 112.56}, "sites": [["Ba", "2a", 0, 0, 0], ["Ba", "4c", 0.0742, 0.5043, 0.731], ["Ti", "4c", 0.1588, 0.0116, 0.4824], ["Ti", "4c", 0.2198, 0.5019, 0.1551], ["O", "2a", 0, 0.5063, 0], ["O", "4c", 0.0576, 0.0009, 0.6664], ["O", "4c", 0.1999, 0.7495, 0.3267], ["O", "4c", 0.2056, 0.2644, 0.3409], ["O", "4c", 0.2495, 0.7617, 0.9952]], "relaxed_in": "r²SCAN+U (U = 1.4 eV on Ti)", "starting_structure": "a calculated one from the Open Quantum Materials Database"}, "values": {"refractive_index_at_long_wavelengths": 2.37, "electronic_permittivity": 5.64, "refractive_index_at_589_nm": 3.12, "refractive_index_at_589_nm_by_polarisation": {"along b": 2.85, "at 41° from a": 3.08, "at 19° from c": 3.45}, "birefringence_at_long_wavelengths": 0.179, "birefringence_at_589_nm": 0.596, "abbe_number": null, "onset_of_direct_absorption_at_1_per_μm_eV": 1.71, "onset_above_band_gap_eV": 0.04, "onset_of_direct_absorption_at_10_per_μm_eV": 2.04, "direct_absorption_at_589_nm_per_μm": 14, "efficiency_of_an_ideal_solar_cell_0.5_μm_thick_by_direct_absorption_percent": 26.7}, "ground_state": {"method": "r²SCAN+U", "program": "dft", "energy_above_hull_meV_per_atom": 57, "magnetic_order": "antiferromagnetic"}, "notes_on_the_results": {"notes": ["Every transition is moved up by 0.78 eV, which makes the least direct gap 1.69 eV, as in HSE06. The band gap in HSE06 is 1.67 eV, and without phonons nothing is absorbed between the two.", "The transition across r²SCAN+U's least direct gap is weak: its Kane energy 2|p|²/m is 0.04 eV, as a mean over polarisations. No transition at that point up to 3.0 eV higher has a mean Kane energy of 1 eV.", "Some polarisation reaches 1 per μm at 1.69 eV, and at 1.97 eV all of them do, a spread of 0.28 eV. The first polarisation lies along b and the last nearly perpendicular to the bc plane, 90° apart.", "Up to 9 eV, the mean ε₂, smoothed, has peaks of 5.6 at 2.2 eV and 0.66 at 4.3 eV.", "Light of 589 nm lies above the direct gap, so the index there is the real part of a complex one, which we haven't tested and which can change fast with the wavelength. The mean index doesn't rise from 656 nm to 486, where it is 2.90 and 2.18, so it has no Abbe number.", "Sunlight (AM1.5G) offers 23.5 mA/cm² above the band gap of 1.67 eV, of which a film 500 nm thick on a mirror, with no reflection at its front, absorbs 21.3. With only the radiative loss of a perfect absorber with that gap, a film's efficiency would be 26.7%.", "The remaining notes are on the crystal's structure and ground state.", "The crystal's relaxation began in space group R-3m with 16 atoms in the primitive cell, and didn't keep that symmetry.", "The lowest calculated mixture of competing phases rests on the fitted energy of Ti, with which that metal's compounds are usually off by 0.1 eV for each of its atoms, and seldom by over 0.3. Alloys and other metal-rich compounds of Ti are left out in r²SCAN+U, and one of them might lower the mixture."]}, "run_times": {"this_property": ["HSE06 single point with band energies (32 atoms, 16 k-points, bands at 1 k-point, spin-polarised): 2.5 min on 16 vCPUs (AMD EPYC).", "r²SCAN+U single point with independent-particle optics, 2 runs (32 atoms, 120 k-points, spin-polarised): 4.3 min (1 k-point for the optics, 111 empty bands) and 82 min (164 empty bands) on 16 vCPUs (AMD EPYC).", "Together these used 24 vCPU-hours."]}}